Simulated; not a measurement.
{"formula": "Al2O3", "space_group": "R-3c", "property": "Seebeck coefficient against doping and temperature", "of": {"carriers": "electrons"}, "method": {"name": "Boltzmann equation at a constant relaxation time, on HSE06's bands with spin–orbit coupling, as our own script fitted them to its levels and r²SCAN's", "program": "The DFT code and BoltzTraP2 26.3.1", "known_error": "In our only tests with gaps over 1 eV in r²SCAN, on three oxides and TiCoSb, whose gaps reach 2.2 eV, it fell short of all 14 measured coefficients, typically by a third."}, "notes": ["BoltzTraP2 interpolated the bands from 121 k-points that symmetry leaves distinct, and misses further points near the edges by about 1 meV.", "Each mass is that of one parabolic band with as many electrons and the same conductivity or Seebeck coefficient.", "The values without an axis are for grains of all orientations side by side.", "While one sign of carrier conducts, the coefficient depends on how the relaxation time changes with energy, and not on its length. The second set of values has scattering in proportion to the density of states, which in doped crystals missed measurements by more, nearly always falling short, and sometimes had the wrong sign.", "The highest power factor is sought among the dopings of 10¹⁷ to 10²¹ per cm³ that give the coefficient the carriers' own sign, and leave the Fermi level within 0.5 eV of the gap.", "Doping only moves the Fermi level in the static crystal's bands, which is crude at 10²¹ per cm³. Phonon drag and polarons are left out, and whether the crystal can be so doped or so heated isn't calculated.", "The remaining notes are on the crystal's structure and ground state.", "The gap in r²SCAN is typically 20 to 30% too narrow, by our tests."], "caution": "Some of these results are doubtful; see the notes after them.", "values": {"net_doping_per_cm3": [1e+18, 1e+19, 1e+20, 1e+21], "seebeck_coefficient_microvolt_per_K": {"300 K": [-372, -184, -54, null], "600 K": [-461, -267, -101, null], "900 K": [-514, -318, -140, null]}, "seebeck_coefficient_with_scattering_by_density_of_states_microvolt_per_K": {"300 K": [-323, -144, -34, null], "600 K": [-413, -222, -69, null], "900 K": [-465, -271, -100, null]}, "seebeck_coefficient_by_axis_microvolt_per_K": {"a": {"300 K": [-372, -184, -54, null], "600 K": [-461, -267, -102, null], "900 K": [-514, -318, -140, null]}, "c": {"300 K": [-371, -184, -54, null], "600 K": [-461, -266, -101, null], "900 K": [-514, -318, -139, null]}}, "conductivity_over_relaxation_time_1e18_per_ohm_m_s": {"300 K": [0.072, 0.72, 6.9, null], "600 K": [0.07, 0.7, 6.8, null], "900 K": [0.069, 0.69, 6.7, null]}, "conductivity_over_relaxation_time_by_axis_1e18_per_ohm_m_s": {"a": {"300 K": [0.073, 0.73, 7.0, null], "600 K": [0.072, 0.72, 6.9, null], "900 K": [0.071, 0.7, 6.8, null]}, "c": {"300 K": [0.069, 0.68, 6.5, null], "600 K": [0.067, 0.67, 6.5, null], "900 K": [0.066, 0.66, 6.4, null]}}, "fermi_level_above_the_conduction_band_bottom_eV": {"300 K": [-0.04, 0.03, 0.19, null], "600 K": [-0.15, -0.02, 0.18, null], "900 K": [-0.27, -0.08, 0.17, null]}, "conductivity_mass_in_electron_masses": {"300 K": [0.39, 0.39, 0.41, null], "600 K": [0.4, 0.4, 0.42, null], "900 K": [0.41, 0.41, 0.42, null]}, "seebeck_mass_in_electron_masses": {"300 K": [0.39, 0.39, 0.39, null], "600 K": [0.39, 0.39, 0.39, null], "900 K": [0.39, 0.39, 0.4, null]}, "highest_power_factor_over_relaxation_time_1e10_W_per_m_K2_s": {"300 K": 2.6, "600 K": 7.2, "900 K": 13}, "doping_at_that_power_factor_per_cm3": {"300 K": 2e+19, "600 K": 6e+19, "900 K": 1e+20}, "seebeck_coefficient_at_that_power_factor_microvolt_per_K": {"300 K": -130, "600 K": -131, "900 K": -135}, "gap_of_these_bands_eV": 8.1}, "structure": {"cell": {"a": 4.759, "c": 12.995}, "sites": [["Al", "12c", 0, 0, 0.1481], ["O", "18e", 0.3064, 0, 0.25]], "relaxed_in": "r²SCAN", "starting_structure": "a measured one from the Crystallography Open Database"}, "ground_state": {"method": "r²SCAN", "program": "dft", "energy_above_hull_meV_per_atom": 0, "magnetic_order": "none"}, "notes_on_the_results": {"notes": ["The bands are r²SCAN's, corrected by a fit to HSE06's own levels at 61 k-points. Near the edges the fit misses a point that is left out of it by about 1 meV, on average.", "The bands have a gap of 8.10 eV, against a gap of 7.13 eV in r²SCAN with spin–orbit coupling.", "Within 0.3 eV of their bottom, the conduction bands have minima at Γ (one valley).", "A null Seebeck coefficient at one doping is where the Fermi level would lie over 0.5 eV beyond the gap, which wasn't calculated."]}, "run_times": {"this_property": ["r²SCAN+SOC single point with band energies, 2 runs (10 atoms, 100 k-points): 7 s (bands at 68 k-points) and 10 s (bands at 55 k-points) on 16 vCPUs (AMD EPYC).", "r²SCAN+SOC single point with band energies, 2 runs (10 atoms, 100 k-points): 20 s (bands at 13 k-points) and 24 s (bands at 22 k-points) on 4 vCPUs (Intel Xeon).", "Gaussian-process model of a hybrid's correction to the bands, 3 runs: 2 s each on 4 vCPUs (AMD EPYC), summing to 6 s.", "HSE06+SOC single point with band energies, 2 runs (10 atoms, 4×4×4 k-mesh, light settings): 3.1 min (bands at 20 k-points) and 4.5 min (bands at 28 k-points) on 16 vCPUs (AMD EPYC).", "BoltzTraP2, band interpolation and Boltzmann transport (10 atoms, 6 bands, 121 irreducible k-points): 9 s on 4 vCPUs (AMD EPYC).", "BoltzTraP2, band interpolation and search for valleys (10 atoms, 6 bands, 121 irreducible k-points): 4 s on 4 vCPUs (AMD EPYC).", "Together these used 2.2 vCPU-hours."]}}